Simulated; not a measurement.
{"series": "Core levels of the products of the adsorption of compounds of In on α-cristobalite SiO₂(101) with 4.9 single silanols per nm²", "what_changes": "the ligands", "about": "These values are gathered from the members' own records, and the series may have further members that aren't given here. A pair of members is compared in the methods that have both. The methods disagree on it if two put it in opposite orders, each by more than any stated margin, and it's otherwise too close to tell if one is within that margin. Signs are counted likewise. A percentage is null where the mean size is within the margin. Agreement between methods doesn't show that they're right.", "quantities": [{"quantity": "In 3d5/2 binding energy from the clean face's vacuum level, in eV", "methods_and_checks": ["Plane-wave PAW DFT in VASP 6.6.1, as the difference of total energies with and without a core hole, corrected on a surface for the hole's periodic images. Each functional takes the same structure, which r²SCAN+rVV10 in our DFT code relaxed, mostly from a learned potential's proposal. Each element's binding energies are tied to one measured line, so the functionals' agreement on their size shows little, and it's their changes between members that test them. The runs have a frozen core, and on our test molecules r²SCAN's 2p shifts of Al, Si, P and S were on average 6 to 7% larger than all-electron PySCF's, by up to 0.6 eV, and some metals' were off by as large a share or more. A small shift whose initial- and final-state parts nearly cancel can be off by a larger one. A member with unlike atoms of an element gives the sort that its note names. Unless the quantity names an element, that atom can be of another element from one member to the next, as the one that binds comes first. Outside metals each face has its own zero, its vacuum level, so a change of binding energy between faces includes that of their potentials, and spectra wouldn't show it as it stands. Members can differ in their site and coverage, and their own records have the known errors."], "members": [{"member": "InMe2(OiPr)", "note": "3d5/2 of In in C5H14InO, bonded to 2 C and O, and to O of the surface; its sort is unchecked against measurements", "r²SCAN": 450.45, "HSE06": 450.48, "PBEsol": 450.4}, {"member": "In(NMe2)3", "note": "3d5/2 of In in C6H20InN3, bonded to 3 N, and to 2 O of the surface; its sort is unchecked against measurements", "r²SCAN": 450.68, "HSE06": 450.78, "PBEsol": 450.56}], "agreement": {"margin": 0.1, "all methods": {"on_each_member's_sign": {"agree": 2, "disagree": 0}, "on_each_pair's_order": {"agree": 1, "disagree": 0}}, "HSE06 against r²SCAN": {"on_each_member's_sign": {"agree": 2, "disagree": 0}, "on_each_pair's_order": {"agree": 1, "disagree": 0}, "mean_difference": 0.065, "mean_absolute_difference_as_percent_of_the_mean_size": 0.0, "mean_absolute_difference_in_changes_between_members_as_percent_of_their_mean_size": 30.4}, "PBEsol against r²SCAN": {"on_each_member's_sign": {"agree": 2, "disagree": 0}, "on_each_pair's_order": {"agree": 1, "disagree": 0}, "mean_difference": -0.085, "mean_absolute_difference_as_percent_of_the_mean_size": 0.0, "mean_absolute_difference_in_changes_between_members_as_percent_of_their_mean_size": 30.4}}}, {"quantity": "shift of the named atom's line from the free molecule's, in eV", "methods_and_checks": ["Plane-wave PAW DFT in VASP 6.6.1, as the difference of total energies with and without a core hole, corrected on a surface for the hole's periodic images. Each functional takes the same structure, which r²SCAN+rVV10 in our DFT code relaxed, mostly from a learned potential's proposal. Each element's binding energies are tied to one measured line, so the functionals' agreement on their size shows little, and it's their changes between members that test them. The runs have a frozen core, and on our test molecules r²SCAN's 2p shifts of Al, Si, P and S were on average 6 to 7% larger than all-electron PySCF's, by up to 0.6 eV, and some metals' were off by as large a share or more. A small shift whose initial- and final-state parts nearly cancel can be off by a larger one. A member with unlike atoms of an element gives the sort that its note names. Unless the quantity names an element, that atom can be of another element from one member to the next, as the one that binds comes first. Outside metals each face has its own zero, its vacuum level, so a change of binding energy between faces includes that of their potentials, and spectra wouldn't show it as it stands. Members can differ in their site and coverage, and their own records have the known errors."], "members": [{"member": "InMe2(OiPr)", "note": "3d5/2 of In in C5H14InO, bonded to 2 C and O, and to O of the surface; counted from free InMe2(OiPr)'s In bonded to O and 2 C; its sort is unchecked against measurements", "r²SCAN": -0.26, "HSE06": -0.27, "PBEsol": -0.29}, {"member": "In(NMe2)3", "note": "3d5/2 of In in C6H20InN3, bonded to 3 N, and to 2 O of the surface; counted from free In(NMe2)3's In bonded to 3 N; its sort is unchecked against measurements", "r²SCAN": 0.58, "HSE06": 0.56, "PBEsol": 0.49}], "agreement": {"margin": 0.1, "all methods": {"on_each_member's_sign": {"agree": 2, "disagree": 0}, "on_each_pair's_order": {"agree": 1, "disagree": 0}}, "HSE06 against r²SCAN": {"on_each_member's_sign": {"agree": 2, "disagree": 0}, "on_each_pair's_order": {"agree": 1, "disagree": 0}, "mean_difference": -0.015, "mean_absolute_difference_as_percent_of_the_mean_size": 3.6, "mean_absolute_difference_in_changes_between_members_as_percent_of_their_mean_size": 1.2}, "PBEsol against r²SCAN": {"on_each_member's_sign": {"agree": 2, "disagree": 0}, "on_each_pair's_order": {"agree": 1, "disagree": 0}, "mean_difference": -0.06, "mean_absolute_difference_as_percent_of_the_mean_size": 14.3, "mean_absolute_difference_in_changes_between_members_as_percent_of_their_mean_size": 7.1}}}, {"quantity": "C 1s binding energy from the clean face's vacuum level, in eV", "methods_and_checks": ["Plane-wave PAW DFT in VASP 6.6.1, as the difference of total energies with and without a core hole, corrected on a surface for the hole's periodic images. Each functional takes the same structure, which r²SCAN+rVV10 in our DFT code relaxed, mostly from a learned potential's proposal. Each element's binding energies are tied to one measured line, so the functionals' agreement on their size shows little, and it's their changes between members that test them. The runs have a frozen core, and on our test molecules r²SCAN's 2p shifts of Al, Si, P and S were on average 6 to 7% larger than all-electron PySCF's, by up to 0.6 eV, and some metals' were off by as large a share or more. A small shift whose initial- and final-state parts nearly cancel can be off by a larger one. A member with unlike atoms of an element gives the sort that its note names. Unless the quantity names an element, that atom can be of another element from one member to the next, as the one that binds comes first. Outside metals each face has its own zero, its vacuum level, so a change of binding energy between faces includes that of their potentials, and spectra wouldn't show it as it stands. Members can differ in their site and coverage, and their own records have the known errors."], "members": [{"member": "InMe2(OiPr)", "note": "1s of C in C5H14InO, bonded to 3 H and In; its sort is unchecked against measurements", "r²SCAN": 289.52, "HSE06": 289.58, "PBEsol": 289.6}, {"member": "In(NMe2)3", "note": "1s of C in C6H20InN3, bonded to 3 H and N; the mean of 1 at 291.04 and 5 at 292.08 in r²SCAN; its sort is unchecked against measurements", "r²SCAN": 291.91, "HSE06": 291.96, "PBEsol": 291.83}], "agreement": {"margin": 0.1, "all methods": {"on_each_member's_sign": {"agree": 2, "disagree": 0}, "on_each_pair's_order": {"agree": 1, "disagree": 0}}, "HSE06 against r²SCAN": {"on_each_member's_sign": {"agree": 2, "disagree": 0}, "on_each_pair's_order": {"agree": 1, "disagree": 0}, "mean_difference": 0.055, "mean_absolute_difference_as_percent_of_the_mean_size": 0.0, "mean_absolute_difference_in_changes_between_members_as_percent_of_their_mean_size": 0.4}, "PBEsol against r²SCAN": {"on_each_member's_sign": {"agree": 2, "disagree": 0}, "on_each_pair's_order": {"agree": 1, "disagree": 0}, "mean_difference": 0.0, "mean_absolute_difference_as_percent_of_the_mean_size": 0.0, "mean_absolute_difference_in_changes_between_members_as_percent_of_their_mean_size": 6.7}}}, {"quantity": "shift from the substrate's own line, of a surface atom that the species has changed, in eV", "methods_and_checks": ["Plane-wave PAW DFT in VASP 6.6.1, as the difference of total energies with and without a core hole, corrected on a surface for the hole's periodic images. Each functional takes the same structure, which r²SCAN+rVV10 in our DFT code relaxed, mostly from a learned potential's proposal. Each element's binding energies are tied to one measured line, so the functionals' agreement on their size shows little, and it's their changes between members that test them. The runs have a frozen core, and on our test molecules r²SCAN's 2p shifts of Al, Si, P and S were on average 6 to 7% larger than all-electron PySCF's, by up to 0.6 eV, and some metals' were off by as large a share or more. A small shift whose initial- and final-state parts nearly cancel can be off by a larger one. A member with unlike atoms of an element gives the sort that its note names. Unless the quantity names an element, that atom can be of another element from one member to the next, as the one that binds comes first. Outside metals each face has its own zero, its vacuum level, so a change of binding energy between faces includes that of their potentials, and spectra wouldn't show it as it stands. Members can differ in their site and coverage, and their own records have the known errors."], "members": [{"member": "InMe2(OiPr)", "note": "1s of surface O bonded to Si, and to In of the species; its sort is unchecked against measurements", "r²SCAN": -2.16, "HSE06": -2.2, "PBEsol": -2.07}, {"member": "In(NMe2)3", "note": "1s of surface O bonded to Si, and to In of the species; its sort is unchecked against measurements", "r²SCAN": -1.97, "HSE06": -1.97, "PBEsol": -1.87}], "agreement": {"margin": 0.1, "all methods": {"on_each_member's_sign": {"agree": 2, "disagree": 0}, "on_each_pair's_order": {"agree": 1, "disagree": 0}}, "HSE06 against r²SCAN": {"on_each_member's_sign": {"agree": 2, "disagree": 0}, "on_each_pair's_order": {"agree": 1, "disagree": 0}, "mean_difference": -0.02, "mean_absolute_difference_as_percent_of_the_mean_size": 1.0, "mean_absolute_difference_in_changes_between_members_as_percent_of_their_mean_size": 21.1}, "PBEsol against r²SCAN": {"on_each_member's_sign": {"agree": 2, "disagree": 0}, "on_each_pair's_order": {"agree": 1, "disagree": 0}, "mean_difference": 0.095, "mean_absolute_difference_as_percent_of_the_mean_size": 4.6, "mean_absolute_difference_in_changes_between_members_as_percent_of_their_mean_size": 5.3}}}]}